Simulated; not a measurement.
{"formula": "La3Bi2Te", "space_group": "Immm", "property": "plasma frequency and Fermi velocity", "method": {"name": "r²SCAN+rVV10", "program": "The DFT code and BoltzTraP2 26.3.1", "known_error": "In our tests on 28 metals, its plasma frequencies missed the measured ones by 13% in the median and were mostly too high, most of all in the magnets Fe and FeSn, at 1.7 and 2.6 times the measured."}, "notes": ["BoltzTraP2 interpolated the bands from 1173 irreducible k-points. The sums over the Fermi surface are at 300 K, without spin–orbit coupling. The plasma frequency is Drude's, unscreened. All electrons are taken to have one mean free path λ, which isn't calculated. Correlations that make electrons heavier are left out."], "values": {"plasma_frequency_eV": 3.26, "rms_fermi_velocity_1e5_m_per_s": 6.28, "resistivity_times_mean_free_path_1e-16_ohm_m2": 29.4, "lowest_plasma_frequency_eV": 3.1, "highest_plasma_frequency_eV": 3.37, "resistivity_times_mean_free_path_along_best_axis_1e-16_ohm_m2": 28.0, "resistivity_times_mean_free_path_along_worst_axis_1e-16_ohm_m2": 32.3}, "structure": {"cell": {"a": 4.651, "b": 6.571, "c": 13.93}, "sites": [["La", "2a", 0, 0, 0], ["La", "4i", 0, 0, 0.3317], ["Bi", "4j", 0.5, 0, 0.1663], ["Te", "2d", 0.5, 0, 0.5]], "relaxed_in": "r²SCAN+rVV10", "starting_structure": "a calculated one from the Open Quantum Materials Database"}, "ground_state": {"method": "r²SCAN+rVV10", "program": "dft", "energy_above_hull_meV_per_atom": 0, "magnetic_order": "none"}, "notes_on_the_results": {"notes": ["The plasma frequency is 3.37 eV along b, 3.30 along c and 3.10 along a, with a root mean square of 3.26. On their own k-mesh, these sums have 0.37 states per eV and atom at the Fermi level.", "The resistivity times λ is 28.0 × 10⁻¹⁶ Ω m² along b, 28.3 along c and 32.3 along a, with a harmonic mean of 29.4."]}, "run_times": {"this_property": ["r²SCAN+rVV10 single point with band energies (6 atoms, 192 k-points, bands at 66 k-points): 23 s on 4 vCPUs (Intel Xeon).", "r²SCAN+rVV10 single point with band energies, 6 runs (6 atoms, 192 k-points): from 11 s (bands at 159 k-points) to 32 s (bands at 1,173 k-points) on 16 vCPUs (AMD EPYC), summing to 1.8 min.", "BoltzTraP2, band interpolation and Boltzmann transport, 4 runs (6 atoms, 3 bands): from 3 s (159 irreducible k-points) to 8 s (1,173 irreducible k-points) on 4 vCPUs (AMD EPYC), summing to 18 s.", "Together these used 32 vCPU-minutes."]}}